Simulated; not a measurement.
{"step": "Ni(iPr-dad)2* → Ni(iPr-dad)* + iPr-dad*", "covered_by": "H*, 14 in the cell, or 8.5 a nm²", "abbreviations": {"iPr-dad": "1,4-diisopropyl-1,4-diazabutadiene, C8H16N2"}, "face": "NiAl(110)", "about": "Part of a network of reactions for the thermal atomic layer deposition of NiAl on itself. The slab was cut from the crystal at rev-vdW-DF2's lattice (a = 2.881 Å), and is 6.2 Å thick, with its lowest 50% of atoms held and Al and Ni outermost. In rev-vdW-DF2 it had the lowest surface energy of 8 endings of 5 low-index faces that aren't polar, each in its smallest cell, at chemical potentials midway between those of the film's equilibria with its two neighbouring solids. In rev-vdW-DF2's tests of this slab with Cl, CO and an adatom, a finer k-mesh than the energies' moved an energy of adsorption by up to 0.02 eV (1.2%), a wider cell (where the site was the same) by 0.01 eV (1.1%), and more held layers by 0.04 eV (2.9%), where the percentages are of those energies' mean size.", "method": "Plane-wave PAW DFT in our DFT code. rev-vdW-DF2 made the structures and vibrations, from starts that learned potentials proposed, and r²SCAN+rVV10, optB88-vdW and RPBE are single points on those structures. optB88-vdW is close kin to rev-vdW-DF2, so their agreement shows little. RPBE has no dispersion, so it binds large fragments too weakly, to the slab and to each other. A star marks what is adsorbed. Energies are electronic, with no zero-point energy unless they say so. PET-MAD ran with D3 dispersion. The slab is Al56Ni56, with its lowest 56 atoms held, in a cell of 1.64 nm² by 27.5 Å, with a dipole correction. Its k-mesh is 2×2 shifted for structures and 3×3 for energies, which are extrapolated from a Gaussian smearing of 0.2 eV. Each energy had a search for lower electronic states. rev-vdW-DF2's also tested for a magnet, and the other methods have spin only where it found one. In a bond or a structure the slab's atoms are marked (s) and the layer's (l), and z is from the slab's highest atom under the layer alone. Atoms count as bonded within 1.22 times the sum of their covalent radii plus 0.1 Å, and hollows of different stacking aren't told apart. Wavenumbers are with the slab held still, so by the reduced mass the stretch of a bond to one of its atoms is too low, by up to about half where that atom is much the lighter. The layer is held still too, so the stretch of a heavy atom's bond to one of its light atoms can be several times too low. The layer's copies are spectators, and whatever the equation names is added to them. Every structure has that same count, which stay whole on the slab but are arranged anew, and its energy is taken against the layer alone, as its own search arranged it, which needn't be the lowest way. What is added can squeeze the spectators into the rest of a small cell, which can cost more than on a wide face at this coverage. Only a metal atom that is added, bare or in a complex, may bond to spectators, and not if one of its ligands is their like. Any other bond to one counts as another species, and so as another step. Whether such a layer would form, or last at a process's temperature, isn't tested here. Each reactant and product is at its lowest found, in a cell of its own with the whole layer. But Ni(iPr-dad)2* was sought by landing the free molecule, so a lower form may lie behind a barrier. A path may pass through such a form, and the values still count from the given one.", "the_layer_alone_in_rev-vdW-DF2": {"copies_by_their_bonds": {"H to 1 Al and 2 Ni": 14}}, "search": "The learned potential PET-MAD began 64 scans, tried tops in 96 further arrangements of the spectators, and refined the lowest. DFT tried 4 of its lowest paths, and a lower one may exist. Moves between sites, of the spectators too, are taken to be faster than the step.", "known_errors": ["Against 15 barriers of small molecules on Ru, Rh, Ir and NiAl, derived from measurements (three are those of functionals that match molecular beams, one of them RPBE), the mean absolute error was 0.41 eV (46% of the mean size) in rev-vdW-DF2, 0.50 (55%) in r²SCAN+rVV10, 0.35 (39%) in optB88-vdW and 0.16 (18%) in RPBE. On average rev-vdW-DF2 put the 7 from the gas 0.56 eV (77%) too low, the 5 splittings on the surface 0.29 eV (31%) too low and the 3 recombinations 0.28 eV (22%) too high. In rev-vdW-DF2, 29 differences between them of over 0.2 eV (0.87 on average) were 58% off, and 86% had the right sign. So rev-vdW-DF2 missed our pass mark (0.2 eV and 25%, with differences under 50% off and 85% right in sign). RPBE met it. Trends between faces are barely tested. No measured case had a halogen, a precursor or a large ligand, or was on Mo or a silicide.", "In all 26 whole reactions that were checked against tabulated enthalpies (of metal halides, carbonyls and RuO₄), all four methods put the way from the gaseous precursor to the film too far uphill, by a mean 1.6 to 1.9 eV a molecule (47% to 57% of the mean size). Their spread doesn't show this error, and how it's shared among the steps is unknown.", "That check is of clean faces. Among spectators only two values were checked, water's binding among O on Ru and CO's barrier to burning among O on Rh (with 0.44 of a layer, against the measured 0.5), and the mean absolute error was 0.18 eV (20% of the mean size) in rev-vdW-DF2, 0.33 (37%) in r²SCAN+rVV10, 0.18 (21%) in optB88-vdW and 0.27 (30%) in RPBE. These are too few for a pass.", "A lower arrangement may exist. A fragment that is no step's reactant has seldom had such a start.", "Of 161 random states and tops on covered faces, a search twice as long from another seed found one lower by over 0.1 eV for 29 (18%), by 1.12 eV at most, and only a higher one for 25. It found one for 1 of the 2 that had none.", "In 14 random cases with no spin in the narrower cells, VASP's r²SCAN+rVV10 gave the saddles' heights over their two ends within 0.008 eV of this program's on average (1.0% of their mean size), and 0.04 eV at worst."], "outcome": "On the lowest proposed path DFT couldn't converge this step's saddle, so the barrier is only an estimate, which may be too high or too low. The top is no stationary point: DFT relaxed it with its reacting coordinates held where PET-MAD's path was highest, and with springs on any other bond within the adsorbate that was about to part. ", "in_rev-vdW-DF2": {"apart": {"Ni(iPr-dad)2*": "it lies clear of the slab"}, "at_the_top": {"bonds_to_the_slab_Å": {"Ni1–Ni(s)": [2.61], "N12–Al(s)": [1.97], "C13–Ni(s)": [2.18], "C15–Ni(s)": [2.02], "N17–Al(s)": [1.92], "N17–Ni(s)": [2.15]}, "own_bonds_Å": {"C2–C6": 1.53, "C6–C8": 1.53, "C6–N12": 1.49, "N12–C13": 1.38, "C13–C15": 1.44, "C15–N17": 1.45, "N17–C18": 1.5, "C18–C20": 1.53, "C18–C24": 1.52, "C28–C32": 1.54, "C32–C34": 1.53, "Ni1–N38": 2.04, "C32–N38": 1.48, "N38–C39": 1.31, "C39–C41": 1.42, "Ni1–N43": 1.89, "C41–N43": 1.32, "N43–C44": 1.46, "C44–C46": 1.53, "C44–C50": 1.52}, "bader_charge_e": -1.19, "bader_charges_e": {"Ni1": 0.58, "C2": 0.0, "C6": 0.32, "C8": 0.02, "N12": -1.27, "C13": 0.33, "C15": 0.15, "N17": -1.27, "C18": 0.32, "C20": 0.01, "C24": 0.0, "C28": 0.02, "C32": 0.34, "C34": 0.02, "N38": -1.07, "C39": 0.53, "C41": 0.51, "N43": -1.06, "C44": 0.34, "C46": 0.02, "C50": 0.01}, "work_function_eV": {"the_layer_alone": 4.46, "with_it": 3.32}, "to_the_nearest_spectators_Å": ["Ni1–H(l) 1.57", "Ni1–H(l) 1.62", "H21–H(l) 2.16"]}}, "notes": ["Ni(iPr-dad)2* is bound differently on the clean face (Ni to 2 Al and 1 Ni; N to 1 Al (×2); C to 1 Ni), so the two faces' values are of unlike states.", "On the clean face, the reactants are still whole on both sides of the saddle, so it only changes how they're bound.", "In RPBE the reactant lies above the free molecule at this structure, so barriers and rates from that state mean little there."], "doubts": ["The barrier to getting through the layer from the gas has no estimate here, and may be what limits this step."], "run_times": ["a search for a fragment's layers with the learned potential PET-MAD (151 atoms): 2,914 s on 16 vCPUs (AMD EPYC).", "anneals by molecular dynamics, and relaxations with a learned potential, and not DFT (126 atoms): 68 s on one shared H100.", "relaxations with a learned potential, and not DFT (126 atoms): 1 s on one shared H100.", "rev-vdW-DF2 relaxation of a slab in our DFT code, 4 runs (126 atoms): 67 to 83 s each on 16 vCPUs (AMD EPYC).", "rev-vdW-DF2 single point on a slab in our DFT code, with a search for lower electronic states, 3 runs (126 atoms): 195 to 509 s each on 16 vCPUs (AMD EPYC, Intel Xeon).", "a search for a fragment's poses with the learned potential PET-MAD (165 atoms): 1,870 s on 16 vCPUs (AMD EPYC).", "a search for a step's saddles with the learned potential PET-MAD, 2 runs (165 to 179 atoms): 9,332 to 10,617 s each on 16 vCPUs (AMD EPYC).", "a search for a fragment's poses among spectators with the learned potential PET-MAD (179 atoms): 1,052 s on 16 vCPUs (Intel Xeon).", "rev-vdW-DF2 search for a saddle and its ends in our DFT code, with the learned potential PET-MAD choosing the steps (179 atoms): 34,068 s on 16 vCPUs (Intel Xeon).", "r²SCAN+rVV10 single point on a slab in our DFT code, with a search for lower electronic states, 2 runs (126 to 179 atoms): 1,132 to 1,145 s each on 16 vCPUs (Intel Xeon).", "optB88-vdW single point on a slab in our DFT code, with a search for lower electronic states, 2 runs (126 to 179 atoms): 75 to 228 s each on 16 vCPUs (AMD EPYC, Intel Xeon).", "RPBE single point on a slab in our DFT code, with a search for lower electronic states, 2 runs (126 to 179 atoms): 179 to 342 s each on 16 vCPUs (Intel Xeon).", "rev-vdW-DF2 single point on a slab in our DFT code, with a search for lower electronic states (179 atoms): 258 s on 32 vCPUs (AMD EPYC).", "rev-vdW-DF2 force constants of an adsorbate by finite differences in our DFT code, 9 runs (179 atoms): 2,413 to 9,653 s each on 16 vCPUs (Intel Xeon)."]}